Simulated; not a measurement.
{"formula": "Rb3KCl4", "space_group": "Pm-3m", "property": "relaxed structure and formation energy", "method": {"name": "r²SCAN+rVV10", "program": "dft"}, "notes": ["A learned potential took the relaxation's first steps, and DFT finished it. No distortion of lower symmetry was looked for, except any that an order of spins or orbitals brings, so the crystal may be unstable against one.", "The hull is built from a list of measured and predicted phases of these elements, in the same method. Most of those were relaxed by a learned potential and then loosely by DFT, which in a few left the potential's cell as it was.", "A label such as Cl1 counts that element's sites, in the structure's order.", "The formation energy is relative to bcc Rb, bcc K and Cl₂ molecules.", "The gap of a halide in r²SCAN+rVV10 is typically 25 to 35% too narrow, by our tests."], "values": {"formation_energy_eV_per_atom": -2.272, "energy_above_hull_meV_per_atom": 11, "cohesive_energy_eV_per_atom": 3.35, "band_gap_eV": 5.55, "gap_is_direct": true, "least_direct_gap_eV": 5.55, "density_g_per_cm3": 2.67, "volume_Å3_per_atom": 34.03, "magnetic_order": "none", "dimensions_of_bonding": 3, "is_polar": false, "nearest_neighbours_Å": {"K–Cl": 3.24, "Rb–Cl": 3.24}, "neighbours": {"Rb": "6 Cl at 3.24 Å [RbCl₆ octahedron]", "K": "6 Cl at 3.24 Å [KCl₆ octahedron]", "Cl1": "6 Rb at 3.24 Å", "Cl2": "4 Rb at 3.24 Å and 2 K at 3.24 Å"}, "lowest_mixture_of_other_formulas": [{"formula": "RbCl", "space_group": "Pm-3m", "share_of_atoms": 0.75, "formation_energy_eV_per_atom": -2.282, "structure_is_from": "the Materials Project"}, {"formula": "KCl", "space_group": "Fm-3m", "share_of_atoms": 0.25, "formation_energy_eV_per_atom": -2.288, "structure_is_from": "the Materials Project"}], "energy_above_that_mixture_meV_per_atom": 11}, "structure": {"cell": {"a": 6.481}, "sites": [["Rb", "3c", 0, 0.5, 0.5], ["K", "1a", 0, 0, 0], ["Cl", "1b", 0.5, 0.5, 0.5], ["Cl", "3d", 0.5, 0, 0]], "relaxed_in": "r²SCAN+rVV10", "before_relaxation": {"source": "a calculated one from the Open Quantum Materials Database", "space_group": "Pm", "cell": {"a": 6.579, "b": 6.583, "c": 6.582, "beta": 90}, "sites": [["Rb", "1a", 0, 0, 0], ["Rb", "1a", 0.5, 0, 0.4903], ["Rb", "1b", 0.0132, 0.5, 0.5], ["K", "1b", 0.5128, 0.5, 0.9907], ["Cl", "1a", 0.5002, 0, 0.99], ["Cl", "1a", 0.9996, 0, 0.5004], ["Cl", "1b", 0.0132, 0.5, 1], ["Cl", "1b", 0.5136, 0.5, 0.4902]]}}, "notes_on_the_results": {"notes": ["The crystal's relaxation began in space group Pm with 8 atoms in the primitive cell, and ended within 0.03 Å of the higher symmetry of space group Pm-3m.", "The RbCl in the mixture lies 5 meV per atom below its usual form, which is in space group Fm-3m (COD 9009736).", "Another structure of this formula, one from Alexandria in space group Cmmm, lies 3 meV per atom below the crystal, which counts as a tie, and has nearly the same volume.", "No moments survive from a start with parallel spins.", "The band gap is direct, at Γ."], "on_the_method": {"known_error": "On compounds with a large volume per atom in our tests, it missed measured formation enthalpies by 0.06 eV per atom and volumes by 1.7% on average. Its competing phases and elements may have used any of our builds. Put on one zero, their energies agreed within 0.13 meV per atom in nine of ten, but about one magnetic run in fifty ended in another state."}}, "run_times": {"relaxation_and_ground_state": ["The learned potential PET-MAD, first guess at the structure, which DFT may not use (8 atoms): 21 s on 4 vCPUs (AMD EPYC).", "r²SCAN+rVV10 single point (8 atoms, 36 k-points, spin-polarised): 33 s on 4 vCPUs (Intel Xeon).", "r²SCAN+rVV10 relaxation (8 atoms, 36 k-points, 5 steps): 24 s on 4 vCPUs (Intel Xeon).", "r²SCAN+rVV10 relaxation (8 atoms, 128 k-points, 2 steps): 10 s on 16 vCPUs (Intel Xeon).", "r²SCAN+rVV10 single point with band energies (8 atoms, 36 k-points, bands at 96 k-points): 10 s on 16 vCPUs (Intel Xeon).", "r²SCAN+rVV10 single point with band energies (8 atoms, 36 k-points, bands at 5 k-points): 11 s on 4 vCPUs (Intel Xeon).", "Together these used 11 vCPU-minutes."]}}